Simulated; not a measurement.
{"formula": "SnS2", "space_group": "R-3m", "property": "phonon spectrum", "method": {"name": "harmonic phonons by finite displacements in r²SCAN+rVV10", "program": "Our DFT code for the forces and phonopy 4.13 for the interpolation, with our own scripts for the force constants and sums", "known_error": "In our tests of r²SCAN, 11 of 136 crystals with a measured structure had an imaginary mode, and in 7 crystals whose lowest mode was at 20i to 73i cm⁻¹, VASP's lay within 9 cm⁻¹ of it."}, "notes": ["The force constants are from frozen waves at 8 distinct wavevectors, on a superlattice that is at least 14 Å across.", "The LO–TO splitting is from Born charges and ε∞ found by perturbation theory in our DFT code with r²SCAN.", "The optical frequencies at Γ are without the shift of the longitudinal modes.", "The zone's boundary is listed only where a wave doubles the cell.", "The dispersion's lines are in the reciprocal axes of the conventional cell, and run from Γ up to the wave that doubles the primitive cell. A point with * is interpolated, which is least sure for the lowest branches, and can make a real mode imaginary. At ζ = 0 the longitudinal modes have their shift for that direction.", "A negative frequency is an imaginary one.", "Wavevectors q are in the reciprocal axes of the conventional cell.", "The values leave out spin–orbit coupling.", "The remaining notes are on the crystal's structure and ground state.", "A crystal with this formula and space group has been made, but this one began from another, predicted structure, and needn't have the same arrangement of atoms.", "The gap in r²SCAN+rVV10 is typically 20 to 30% too narrow, by our tests."], "caution": "Some of these results are doubtful; see the notes after them.", "structure": {"cell": {"a": 3.651, "c": 20.068}, "sites": [["Sn", "3a", 0, 0, 0], ["S", "6c", 0, 0, 0.4065]], "relaxed_in": "r²SCAN+rVV10", "starting_structure": "a calculated one from the Open Quantum Materials Database"}, "values": {"has_imaginary_modes": true, "most_imaginary_frequency_cm-1": -16, "most_imaginary_at": "q = (0, 0, 3/2)", "highest_frequency_cm-1": 364, "optical_frequencies_at_gamma_cm-1": [198, 198, 209, 209, 317, 352], "highest_longitudinal_frequency_at_gamma_cm-1": 362, "frequencies_at_zone_boundary_cm-1": {"q = (0, 0, 3/2)": [-16, -16, 39, 199, 199, 207, 207, 314, 364], "q = (0, 1/2, 1)": [75, 99, 172, 185, 247, 261, 287, 310, 313], "q = (1/2, 0, 1/2)": [75, 99, 176, 188, 246, 255, 289, 309, 318]}, "dispersion_cm-1": {"(ζ, 0, 0)": {"ζ = 0": [0, 0, 0, 198, 198, 209, 313, 317, 352], "ζ = 3/8*": [64, 91, 164, 188, 243, 259, 286, 306, 321], "ζ = 3/4": [50, 74, 128, 191, 231, 255, 287, 307, 326], "ζ = 1*": [-14, -14, 34, 199, 199, 208, 208, 315, 364], "ζ = 9/8*": [35, 42, 71, 196, 215, 225, 271, 312, 345], "ζ = 3/2": [75, 99, 172, 185, 247, 261, 287, 310, 313]}, "(ζ, ζ, 0)": {"ζ = 0": [0, 0, 0, 198, 198, 209, 313, 317, 352], "ζ = 1/24*": [-7, 24, 42, 199, 203, 214, 311, 318, 347], "ζ = 1/6*": [43, 95, 133, 213, 225, 255, 298, 307, 315], "ζ = 1/4": [69, 126, 156, 225, 250, 252, 291, 306, 309], "ζ = 1/3*": [81, 145, 149, 243, 250, 254, 286, 307, 310], "ζ = 1/2": [75, 99, 172, 185, 247, 261, 287, 310, 313]}, "(0, 0, ζ)": {"ζ = 0": [0, 0, 0, 198, 198, 209, 209, 317, 362], "ζ = 3/8*": [-7, -7, 15, 198, 198, 209, 209, 317, 362], "ζ = 3/4*": [-12, -12, 27, 199, 199, 208, 208, 315, 363], "ζ = 9/8*": [-15, -15, 36, 199, 199, 207, 207, 314, 364], "ζ = 3/2": [-16, -16, 39, 199, 199, 207, 207, 314, 364]}}, "density_of_states": {"bin_width_cm-1": 20, "percent_of_modes": [0, 2, 4, 8, 4, 4, 3, 4, 3, 5, 6, 6, 11, 5, 10, 19, 3, 1, 0], "percent_imaginary": 0.1}, "mean_frequency_cm-1": null, "zero_point_energy_meV_per_atom": null, "vibrational_entropy_J_per_K_mol_atoms": null, "isochoric_heat_capacity_J_per_K_mol_atoms": null}, "measured": ["Measured on SnS2 (P-3m1): highest zone-centre phonon 339 cm⁻¹ (single crystal, room-temperature far-infrared reflectivity)."], "ground_state": {"method": "r²SCAN+rVV10", "program": "our DFT code", "energy_above_hull_meV_per_atom": 26, "magnetic_order": "none"}, "notes_on_the_results": {"notes": ["There are imaginary modes at 1 of the 8 wavevectors that were calculated. The lowest calculated mode is 16i cm⁻¹ at q = (0, 0, 3/2). It has 64% of its kinetic energy on Sn and 36% on S, and moves the atoms mostly perpendicular to c. So the crystal would probably distort at 0 K, unless zero-point motion prevents it. Heat can make such a structure stable, which harmonic phonons can't show.", "The sums over the modes don't count as values, since they need every mode to be real. With every imaginary mode taken as a real one of the same size, the sums over the zone give a mean frequency of 212 cm⁻¹, a zero-point energy of 39.4 meV per atom, and at 298 K an entropy of 29.3 and a heat capacity of 22.6 J/(K·mol of atoms). The lowest gap in the spectrum runs from 176 to 184 cm⁻¹.", "The remaining notes are on the crystal's structure and ground state.", "The crystal lies 26 meV per atom above another structure of this formula, a measured one (COD 7038079) in space group P-3m1."]}, "run_times": {"this_property": ["Our DFT code, r²SCAN+rVV10 single point, 5 runs (3 atoms, 512 k-points): 6 to 13 s each on 4 vCPUs (AMD EPYC), summing to 54 s.", "Our DFT code, r²SCAN+rVV10 single point, 22 runs: from 4 s (6 atoms, 256 k-points) to 18 s (12 atoms, 128 k-points) on 16 vCPUs (AMD EPYC), summing to 3.8 min.", "Our DFT code, r²SCAN DFPT permittivity and Born charges with their ground state (3 atoms, 242 k-points, 512-point k-mesh for the density and further k-points of its own for the field's response): 20 s on 4 vCPUs (AMD EPYC).", "phonopy, phonon spectrum and thermal properties from given force constants (3 atoms): 2 s on 4 vCPUs (AMD EPYC).", "phonopy, phonon density of states from given force constants (3 atoms): 2 s on 4 vCPUs (AMD EPYC).", "phonopy, phonon dispersion from given force constants (3 atoms): 2 s on 4 vCPUs (AMD EPYC).", "Together these used 66 vCPU-minutes."]}}